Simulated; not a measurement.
{"formula": "SnB4O7", "space_group": "Pmn2_1", "property": "point defect", "of": {"defect": "O vacancy", "site": ["O", "4b", 0.1382, 0.7273, 0.7744]}, "method": {"name": "r²SCAN supercell at one k-point, searched from several starting structures in PBEsol, corrected for its size, and set against HSE06's band edges", "program": "VASP 6.6.1, with our DFT code for the band edges and the permittivity, and pydefect 0.10.1 for the correction", "known_error": "Seven anion vacancies' levels were 0.6 eV from measured ones on average; formation energies were 0.5 eV off for Schottky and Frenkel pairs, nearly all in halides, and a like calculation of neutral oxygen vacancies was 0.8 eV off."}, "notes": ["The remaining notes are on the crystal's structure and ground state.", "The measured crystal that matches it was made under high pressure, and may be only metastable at normal pressure.", "The gap in r²SCAN is typically 20 to 30% too narrow, by our tests."], "caution": "Some of these results are doubtful; see the notes after them.", "structure": {"cell": {"a": 10.872, "b": 4.451, "c": 4.237}, "sites": [["Sn", "2a", 0, 0.1705, 0], ["B", "4b", 0.1227, 0.6721, 0.445], ["B", "4b", 0.2489, 0.8238, 0.9143], ["O", "2a", 0, 0.768, 0.3361], ["O", "4b", 0.1382, 0.7273, 0.7744], ["O", "4b", 0.143, 0.3591, 0.3645], ["O", "4b", 0.2189, 0.8713, 0.2684]], "relaxed_in": "r²SCAN", "starting_structure": "a measured one from the Crystallography Open Database"}, "values": {"host_band_gap_eV": 4.79, "stable_charges": [2, 0], "further_charges_may_be_stable": true, "transition_levels": [{"charges": "+2/0", "above_valence_band_eV": 2.28, "below_conduction_band_eV": 2.51}], "formation_energy_with_fermi_level_at_valence_band_top_eV": {"+2": -1.48, "+1": 1.33, "0": 3.08}, "formation_energy_with_fermi_level_in_mid_gap_eV": 3.08, "growth_for_these_energies": {"favours_the_defect": "most", "chemical_potentials_from_elements_at_0_K_eV": {"O": -2.96}, "in_equilibrium_with": ["elemental Sn", "solid B₂O₃ from the Materials Project"]}, "opposite_growth": {"chemical_potentials_from_elements_at_0_K_eV": {"O": -2.65}, "in_equilibrium_with": ["solid B₂O₃ from the Materials Project", "solid SnO₂ from the Materials Project"], "adds_to_formation_energy_eV": 0.32}}, "ground_state": {"method": "r²SCAN", "program": "our DFT code", "energy_above_hull_meV_per_atom": 0, "magnetic_order": "none"}, "notes_on_the_results": {"notes": ["Charges from +2 to 0 were calculated, in a supercell of 120 atoms whose images lie 9.6 Å apart. There, at one mean-value k-point, away from Γ, VASP relaxed nine defect structures with PBEsol, and then, with r²SCAN, the best at each charge that the defect held. A relaxation stops, often at its first step in the second functional, once it is predicted to gain under 4 meV more in the first or 8 meV in the second, and that gain is counted. One that runs out of steps may have up to 50 meV left. The size correction (after Kumagai and Oba) uses a static permittivity of 13 to 27 by axis. Of three sites it is on the one that is lowest at a charge of +2, by 0.00 and 0.28 eV in PBEsol. Its other charges were started only there, and on another site its levels may differ. Of the four sites that O has, only three were calculated.", "Aligned by the mean electrostatic potential, HSE06's valence-band top lies 0.54 eV below r²SCAN's, and its conduction-band bottom 0.20 eV above r²SCAN's, whose gap is 4.05 eV with the supercell's settings. These values leave out spin–orbit coupling, which narrows the ground state's gap by 0.05 eV. Unless it is said below, a deep level stays put while those edges move, so its depth changes by that edge's shift.", "The level (+2/0) takes more than one electron at once (negative U), and there the charge +1 lies 0.54 eV higher.", "At a charge of +2, its 2 nearest B (at first 1.42 Å away) move about 0.4 Å outwards. At a charge of 0, its 2 nearest B (at first 1.42 Å away) move about 0.2 Å inwards.", "No run was made at a negative charge, since the search stops where PBEsol shows no level of the defect's own for more electrons, so such a state isn't ruled out.", "O₂ is taken as no richer than at 1000 K and 1 bar, and all else is at 0 K. With the Fermi level less than 0.74 eV above the valence-band top its energy is below zero, so it would form until it had pushed the Fermi level back.", "HSE06 often makes so wide a gap too narrow, by a few tenths of an eV or, in the widest, by over 2 eV, so levels may lie further from one edge or both than is given, and one just inside the true gap may be missed. The edges' error also passes into the formation energies of charged states, and of those with a shallow or localised carrier."]}, "run_times": {"this_property": ["Our DFT code, r²SCAN single point (24 atoms, 60 k-points): 15 s on 4 vCPUs (AMD EPYC).", "Our DFT code, HSE06 single point with band energies (24 atoms, 36 k-points, bands at 1 k-point): 51 s on 16 vCPUs (AMD EPYC).", "Our DFT code, r²SCAN single point with band energies (24 atoms, 147 k-points, bands at 4 k-points): 25 s on 4 vCPUs (AMD EPYC).", "Our DFT code, r²SCAN DFPT Γ-point phonons, permittivity and Born charges with their ground state (24 atoms, 60 k-points, further k-points of its own for the field's response): 56 s on 16 vCPUs (AMD EPYC).", "pydefect, finite-size charge corrections, 8 runs: 2 to 4 s each on 4 vCPUs (AMD EPYC), summing to 21 s.", "Its runs, timed or not, include those on the perfect crystal, and any on an element, but not those behind its hull of competing phases."]}}